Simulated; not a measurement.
{"formula": "Sc4GeC2Bi", "space_group": "P-6m2", "property": "plasma frequency and Fermi velocity", "method": {"name": "r²SCAN", "program": "The DFT code and BoltzTraP2 26.3.1", "known_error": "In our tests on 28 metals, its plasma frequencies missed the measured ones by 13% in the median and were mostly too high, most of all in the magnets Fe and FeSn, at 1.7 and 2.6 times the measured."}, "notes": ["BoltzTraP2 interpolated the bands from 300 irreducible k-points. The sums over the Fermi surface are at 300 K, without spin–orbit coupling. The plasma frequency is Drude's, unscreened. All electrons are taken to have one mean free path λ, which isn't calculated. Correlations that make electrons heavier are left out."], "values": {"plasma_frequency_eV": 4.59, "rms_fermi_velocity_1e5_m_per_s": 6.48, "resistivity_times_mean_free_path_1e-16_ohm_m2": 19.2, "lowest_plasma_frequency_eV": 1.17, "highest_plasma_frequency_eV": 5.56, "resistivity_times_mean_free_path_along_best_axis_1e-16_ohm_m2": 13.4, "resistivity_times_mean_free_path_along_worst_axis_1e-16_ohm_m2": 151}, "structure": {"cell": {"a": 3.397, "c": 14.203}, "sites": [["Sc", "2g", 0, 0, 0.3215], ["Sc", "2h", "1/3", "2/3", 0.1516], ["Ge", "1a", 0, 0, 0], ["C", "2i", "2/3", "1/3", 0.2419], ["Bi", "1d", "1/3", "2/3", 0.5]], "relaxed_in": "r²SCAN", "starting_structure": "a calculated one from the Open Quantum Materials Database"}, "ground_state": {"method": "r²SCAN", "program": "dft", "energy_above_hull_meV_per_atom": 10, "magnetic_order": "none"}, "notes_on_the_results": {"notes": ["The plasma frequency is 5.56 eV in the ab plane and 1.17 along c, with a root mean square of 4.59. On their own k-mesh, these sums have 0.34 states per eV and atom at the Fermi level.", "The resistivity times λ is 13.4 × 10⁻¹⁶ Ω m² in the ab plane and 151 along c, with a harmonic mean of 19.2."]}, "run_times": {"this_property": ["r²SCAN single point with band energies, 2 runs (8 atoms, 432 k-points): 21 s (bands at 72 k-points) and 30 s (bands at 120 k-points) on 4 vCPUs (AMD EPYC).", "r²SCAN single point with band energies, 3 runs (8 atoms, 432 k-points): from 12 s (bands at 300 k-points) to 14 s (bands at 320 k-points) on 16 vCPUs (AMD EPYC), summing to 39 s.", "BoltzTraP2, band interpolation and Boltzmann transport, 3 runs (8 atoms, 5 bands): from 5 s (72 irreducible k-points) to 6 s (300 irreducible k-points) on 4 vCPUs (AMD EPYC), summing to 17 s.", "Together these used 15 vCPU-minutes."]}}